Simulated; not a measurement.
{"molecule": "Mg(OH)(dmap)", "what": "The cross section and rate for the ionisation of (1-dimethylamino-2-propoxo)(hydroxo)magnesium by electrons, with its polarisability, in the gas", "formula": "C5H13MgNO2", "ligands": {"OH": "hydroxo", "dmap": "1-dimethylamino-2-propoxo"}, "about": "Each species is calculated as one molecule in vacuum, in its lowest form found. Molecules are chosen to fill series, and some have never been made.", "series": ["The ions of M(OH)(dmap), in the gas", "The ions of Mg(OH)X, in the gas"], "method": {"structure": "The lowest form found of the neutral, a singlet, from starts that the learned potential OrbMol-v2 proposed. It was relaxed in ωB97X-D3(BJ), in PySCF.", "cross_section": "The binary-encounter-Bethe (BEB) model of Kim and Rudd (Phys. Rev. A 50, 3954), a formula with no fitted constant, on the binding and kinetic energies of Hartree–Fock orbitals from PySCF 2.15.1. Those are in def2-TZVP. The level with the largest share (98%) of the orbital that ωB97X-D3(BJ)'s ion lacks is moved to ωB97M-V's vertical ionisation energy, as is any that lies above that, and the others keep Hartree–Fock's energies, which are often too deep. The rates depend strongly on those levels, so they're rougher than the peak. It's the total over all the ions that a collision gives, but leaves out excitation followed by autoionisation. Orbitals of like energies are listed together. Atoms beyond Ne have that basis uncontracted, and SBKJC core potentials, after Huo and Kim (Chem. Phys. Lett. 319, 576). Ionisation from those cores is left out.", "on_G₀W₀'s_levels": "The same sum, on ωB97X-D3(BJ)'s orbitals in that basis, with their binding energies from PySCF's G₀W₀ (density-fitted, by analytic continuation), and with no level moved. Each estimates a band of the photoelectron spectrum, without spin–orbit coupling, though beyond about 20 eV a real band often breaks up into satellites. Levels that DFT puts deeper than 40 eV only keep DFT's energies, and are marked so. A level's make-up is Löwdin's, in the free atoms' orbitals.", "dipole_and_polarisability": "ωB97M-V without its VV10 term, in PySCF, with all electrons in x2c-TZVPPall and diffuse functions. The polarisability is the electronic part alone, from the dipole in small static fields."}, "checks_against_measurements": ["On 13 measured peak cross sections of main-group molecules (etchants, CO2 and halides of Si, Ga, Ge and Sn), BEB on Hartree–Fock's levels is off by a mean of 1.54 Å² (20.6%), and it misses the limits that were set beforehand (20% in values, 50% in their differences, and 85% of those with the right sign). Its mean signed error is -9.8%, and its largest is 3.71 Å². Its differences between related molecules are 38% off, and 10 of the 11 that are clearly not zero have the right sign. On those 13, BEB on G₀W₀'s levels is off by 22.7%, and misses the limits too. On 7 more (alcohols, oxides of nitrogen and C2H2), which are too few to judge, the two are off by 12.5% and 20.6%, or 16.1% and 19.5% with a rough value for SiMe4.", "The rates, and the cross sections away from the peak, aren't checked.", "On 240 measured photoelectron bands up to 20 eV, of 50 small closed-shell molecules with no metal (matched in order), G₀W₀ is off by a mean of 0.24 eV (1.6%) and at most 1.0 eV, which passes the limit of 3% that was set beforehand. On 58 measured first bands of closed shells, many with heavy atoms, G₀W₀ is off by a mean of 0.15 eV (1.3%) and at most 0.5 eV, which passes the limit of 3% that was set beforehand. Radicals' aren't checked.", "On 16 measured polarisabilities (of hydrides, halides, three metallocenes and OsO4), ωB97M-V is off by a mean of 0.31 Å³ (3.6%), which passes the limit of 6% that was set beforehand, as do its trends. It had no case like this one, so this counts as unchecked."], "vertical_ionisation_energy_eV": {"ωB97M-V": 8.77, "PBE0-D3(BJ)": 8.51, "r²SCAN-D4": 8.23, "B2GP-PLYP-D3(BJ)": 8.86}, "Hartree–Fock_orbitals_[binding_eV,kinetic_eV,electrons]": [[10.3, 51.3, 2, "moved to the ionisation energy"], [10.8, 55.4, 2], [11.5, 55.2, 2], [11.7, 45.3, 2], [11.7, 52.4, 2], [13.5, 37.0, 4], [14.0, 41.8, 2], [14.4, 33.8, 2], [14.8, 31.4, 2], [15.3, 32.2, 2], [15.6, 29.2, 2], [15.8, 33.5, 2], [16.1, 48.6, 2], [16.8, 32.3, 2], [17.6, 34.5, 2], [18.2, 30.5, 2], [18.7, 27.3, 2], [20.9, 38.0, 2], [23.0, 39.0, 2], [25.7, 37.0, 2], [26.7, 36.7, 2], [27.6, 41.6, 2], [33.1, 72.5, 2], [34.0, 58.8, 2], [34.9, 53.8, 2], [306.3, 436.0, 10], [424.5, 601.9, 2], [556.9, 794.4, 4]], "BEB_cross_section_Å²": {"10 eV": 0.163, "12 eV": 0.605, "15 eV": 2.11, "20 eV": 6.13, "30 eV": 12.7, "50 eV": 18.5, "70 eV": 20.1, "100 eV": 20.0, "200 eV": 16.2, "500 eV": 9.7, "1000 eV": 5.92}, "its_peak": {"eV": 80, "Å²": 20.3}, "BEB_rate_coefficient_for_Maxwellian_electrons_m³_per_s": {"kT = 2 eV": {"value": 3.9e-16, "with_the_methods'_highest_and_lowest_ionisation_energies": [3.8e-16, 4.8e-16]}, "kT = 3 eV": {"value": 3.2e-15, "with_the_methods'_highest_and_lowest_ionisation_energies": [3.2e-15, 3.6e-15]}, "kT = 5 eV": {"value": 2.2e-14, "with_the_methods'_highest_and_lowest_ionisation_energies": [2.2e-14, 2.4e-14]}, "kT = 10 eV": {"value": 1.3e-13, "with_the_methods'_highest_and_lowest_ionisation_energies": [1.3e-13, 1.3e-13]}}, "on_G₀W₀'s_levels": {"G₀W₀_levels_[binding_eV,kinetic_eV,electrons,make-up]": [[9.1, 53.9, 2, "75% O 2p"], [9.4, 58.7, 2, "75% O 2p"], [10.3, 55.9, 4, "96% O 2p"], [10.7, 43.0, 2, "57% N 2p, 22% H 1s"], [12.5, 36.2, 2, "47% C 2p, 33% H 1s"], [12.7, 38.2, 2, "46% C 2p, 28% H 1s"], [12.9, 43.2, 2, "50% C 2p, 25% O 2p"], [13.5, 33.2, 2, "57% C 2p, 31% H 1s"], [14.0, 32.3, 2, "54% C 2p, 37% H 1s"], [14.5, 33.2, 4, "54% C 2p, 27% H 1s"], [14.9, 34.9, 2, "48% C 2p, 25% H 1s"], [14.9, 44.6, 2, "51% O 2p, 20% H 1s"], [15.6, 32.6, 2, "51% C 2p, 23% H 1s"], [16.3, 35.6, 2, "47% C 2p, 21% N 2p"], [16.9, 31.3, 2, "52% C 2p, 21% H 1s"], [17.2, 27.2, 2, "51% C 2p, 22% N 2p"], [18.8, 38.6, 2, "33% C 2p, 26% H 1s"], [20.6, 40.0, 2, "32% H 1s, 27% C 2s"], [22.8, 38.2, 2, "45% C 2s, 27% H 1s"], [23.8, 37.8, 2, "47% C 2s, 30% H 1s"], [24.1, 43.5, 2, "45% C 2s"], [28.5, 73.1, 2, "78% O 2s"], [28.8, 63.9, 2, "49% O 2s"], [29.7, 48.4, 2, "35% N 2s, 27% C 2s"], [280.3, 435.5, 10, "99% C 1s", "DFT's"], [393.4, 601.4, 2, "100% N 1s", "DFT's"], [520.6, 793.9, 4, "100% O 1s", "DFT's"]], "BEB_cross_section_Å²": {"10 eV": 0.168, "12 eV": 1.04, "15 eV": 3.13, "20 eV": 7.99, "30 eV": 15.2, "50 eV": 21.5, "70 eV": 23.0, "100 eV": 22.6, "200 eV": 18.1, "500 eV": 10.7, "1000 eV": 6.53}, "its_peak": {"eV": 77, "Å²": 23.0}, "BEB_rate_coefficient_for_Maxwellian_electrons_m³_per_s": {"kT = 2 eV": 5.7e-16, "kT = 3 eV": 4.5e-15, "kT = 5 eV": 2.9e-14, "kT = 10 eV": 1.5e-13}, "agreement": "Its first level, at 9.06 eV, is 3% above ωB97M-V's vertical ionisation energy. Its peak is 14% above that on Hartree–Fock's levels, and its rate at kT = 3 eV is 39% above theirs."}, "in_ωB97M-V": {"dipole_moment_D": 3.55, "mean_polarisability_Å³": 14.5}, "atoms_in_ωB97X-D3(BJ)_Å": "Mg 0.000 0.000 0.000; O 1.753 -0.431 0.077; H 2.510 -0.640 -0.464; O -1.665 0.426 -0.713; C -2.640 0.744 0.228; C -4.023 0.261 -0.208; C -2.288 0.130 1.602; N -0.859 0.332 1.931; C -0.403 -0.563 2.999; C -0.576 1.731 2.283; H -2.707 1.849 0.360; H -4.014 -0.833 -0.347; H -4.802 0.519 0.530; H -4.286 0.722 -1.171; H -2.453 -0.959 1.543; H -2.933 0.527 2.411; H -0.591 -1.608 2.712; H -0.927 -0.358 3.951; H 0.679 -0.436 3.145; H -0.878 2.396 1.461; H -1.124 2.033 3.195; H 0.502 1.853 2.460", "run_times": ["ωB97X-D3(BJ) relaxations of a neutral species, with its vibrations, and its single points in four functionals and with spin–orbit coupling, and its ions at that structure, its Hartree–Fock orbitals and its dipole in small fields, in PySCF (22 atoms): 1,249 s on 8 vCPUs (AMD EPYC).", "ωB97X-D3(BJ) single points of a neutral and its cation, with the neutral's Hartree–Fock orbitals and G0W0 levels, in PySCF (22 atoms): 178 s on 8 vCPUs (AMD EPYC)."]}